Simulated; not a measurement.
{"formula": "Nb2CoIr9", "space_group": "P4/mmm", "property": "magnetocrystalline anisotropy and orbital moments", "method": {"name": "r²SCAN with spin–orbit coupling, in the projected form, by second variation, summed by tetrahedra", "program": "dft", "known_error": "On 20 ferromagnetic metals in our tests, given their measured structures and orders, it had the measured easy direction for 16 and the anisotropy constant within a factor of two for 10, but another order can reverse its sign. r²SCAN has no unique form for spins that can tilt. On 60 random magnets with small cells, in the DFT code but with smearing, older PAW data and coarser k-meshes, the spin–orbit part in its multicollinear form, which we trust less, differed from the projected form's by a median of 21%, and had the other sign for 6. In the projected form, second variation came within 10% of self-consistent runs for 56 of the 58 of those that had both."}, "notes": ["With so heavy an element, second variation can be a third off a self-consistent result.", "The anisotropy is for 0 K, and includes the dipolar energy. We haven't tested the orbital moments against measurements.", "An element's sites are numbered as they come in the structure.", "The remaining notes are on the crystal's structure and ground state.", "r²SCAN puts the magnetic metals Cr, Fe and Co too low in energy beside many of their compounds, so one that has been made can seem unstable, most of all where that element is among its competing phases.", "r²SCAN can give a metal moments that are too large, or that the real one lacks, and can choose the wrong order."], "structure": {"cell": {"a": 3.871, "c": 11.571}, "sites": [["Nb", "2g", 0, 0, 0.3283], ["Co", "1a", 0, 0, 0], ["Ir", "1c", 0.5, 0.5, 0], ["Ir", "2e", 0, 0.5, 0.5], ["Ir", "2h", 0.5, 0.5, 0.3319], ["Ir", "4i", 0, 0.5, 0.1629]], "relaxed_in": "r²SCAN", "starting_structure": "a calculated one from the Alexandria database"}, "values": {"anisotropy_constant_MJ_per_m3": -2.55, "anisotropy_energy_meV_per_magnetic_atom": -2.8, "easy_plane_at_right_angles_to": "c", "direction_is_clear_of_the_k_point_error": true, "orbital_moments_μB": {"spins along c": {"Nb": -0.005, "Co": 0.1, "Ir1": 0.054, "Ir3": 0.012, "Ir4": 0.027}, "spins along a": {"Nb": 0.008, "Co": 0.089, "Ir1": 0.042, "Ir3": 0.007, "Ir4": 0.028}}}, "ground_state": {"method": "r²SCAN", "program": "dft", "energy_above_hull_meV_per_atom": 35, "magnetic_order": "antiferromagnetic"}, "notes_on_the_results": {"notes": ["In the calculated order, spins are parallel out to 10.95 Å, and opposed in all of the Co–Co pairs at 11.57 Å and in none at 11.61 Å. The real crystal's pattern can be another.", "Spin–orbit coupling is added to the collinear state by second variation. In r²SCAN the spin moments within atomic spheres are Co ±2.24, Ir1 ±0.36, Ir3 ±0.04, Ir4 ±0.18 μB. The magnetic atoms are taken to be those of Co.", "The spins lie in the plane at right angles to c. Along c they cost 2.76 meV per magnetic atom more, so K = −2.55 MJ/m³, to within about 0.32 from the k-points and how they are summed.", "In meV per magnetic atom, the energy along a less that along c is made of −2.02 from spin–orbit coupling in second variation with smearing, −0.69 from removing the smearing and −0.06 from the dipolar fields between the atoms (without a sample's shape). Half the change in each element's spin–orbit energy is Nb +0.05, Co −0.04, Ir −1.83. That splits what two elements cause together equally between them, and would add up to the first part if second order were exact.", "Orbital moments are means over a site's atoms, projected on orthogonalised (Löwdin) atomic orbitals, in second variation, and positive where parallel to the atom's spin.", "The dipolar part is summed over the spin density of the run without spin–orbit coupling. It leaves out each atom's field on itself, taking an atom to be all the points that lie nearest to it.", "In its projected form, r²SCAN sees the spin density only along the direction that is being tested, so a tilt of the spins away from that direction has no exchange field.", "The finest k-mesh has 4,374 points. The directions' energies are summed on it by tetrahedra, which have no smearing but converge more slowly with the k-mesh. The density, the spin and orbital moments and the elements' shares have a Gaussian smearing of 0.1 eV. The PAW data and the cutoff, of 627 eV, are the defaults of the DFT code."]}, "run_times": {"this_property": ["r²SCAN single point (24 atoms, 162 k-points, spin-polarised): 43 s on 16 vCPUs (Intel Xeon).", "NumPy and SciPy, dipolar sum over the spin density: 11 s on 16 vCPUs (Intel Xeon).", "r²SCAN single point with force-theorem magnetic anisotropy, continued from the converged state, 3 runs (24 atoms, 162 k-points, spin-polarised): from 2.3 min to 15 min (4,374-point k-mesh for the non-self-consistent bands) on 16 vCPUs (Intel Xeon), summing to 24 min.", "Together these used 6.7 vCPU-hours."]}}